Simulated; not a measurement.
{"series": "Ions by the loss of H from IrH2X, in the gas", "what_changes": "the ligand X", "about": "These values are gathered from the members' own records, and the series may have further members that aren't given here. A pair of members is compared in the methods that have both. The methods disagree on it if two put it in opposite orders, each by more than any stated margin, and it's otherwise too close to tell if one is within that margin. Signs are counted likewise. A percentage is null where the mean size is within the margin. Agreement between methods doesn't show that they're right.", "quantities": [{"quantity": "the threshold at 0 K of dissociative attachment, with the electron on what is lost, in eV", "methods_and_checks": ["A threshold is the least energy that an electron has to bring for the parts at rest, with no barrier or resonance calculated, and a negative one means that the step gives out energy. Single points in PySCF, in a triple-zeta basis with diffuse functions (quadruple zeta for CCSD(T)), on ωB97X-D3(BJ) structures, with a shared spin–orbit shift and, unless the value is vertical, zero-point energy. A member may never have been made. Each ion has the lowest form that any start reached. Other isomers weren't searched for, and may lie lower. Thresholds of attachment aren't checked against measurements."], "members": [{"member": "e⁻ + IrH3 → IrH2 + H⁻ (X = H)", "ωB97M-V": 2.34, "PBE0-D3(BJ)": 2.49, "r²SCAN-D4": 2.52, "B2GP-PLYP-D3(BJ)": 2.62, "CCSD(T)": 2.5}, {"member": "e⁻ + IrH2F → IrHF + H⁻ (X = F)", "note": "The quartet of IrHF lies too close to its doublet to be sure of its spin.", "ωB97M-V": 2.33, "PBE0-D3(BJ)": 2.5, "r²SCAN-D4": 2.55, "B2GP-PLYP-D3(BJ)": 2.61, "CCSD(T)": 2.48}, {"member": "e⁻ + IrH2Cl → IrHCl + H⁻ (X = Cl)", "ωB97M-V": 2.27, "PBE0-D3(BJ)": 2.44, "r²SCAN-D4": 2.5, "B2GP-PLYP-D3(BJ)": 2.57, "CCSD(T)": 2.44}], "agreement": {"margin": 0.05, "all methods": {"on_each_member's_sign": {"agree": 3, "disagree": 0}, "on_each_pair's_order": {"agree": 0, "disagree": 0, "too_close_to_tell": 3}}, "PBE0-D3(BJ) against ωB97M-V": {"on_each_member's_sign": {"agree": 3, "disagree": 0}, "on_each_pair's_order": {"agree": 1, "disagree": 0, "too_close_to_tell": 2}, "mean_difference": 0.163, "mean_absolute_difference_as_percent_of_the_mean_size": 7.1, "mean_absolute_difference_in_changes_between_members_as_percent_of_their_mean_size": null}, "r²SCAN-D4 against ωB97M-V": {"on_each_member's_sign": {"agree": 3, "disagree": 0}, "on_each_pair's_order": {"agree": 0, "disagree": 0, "too_close_to_tell": 3}, "mean_difference": 0.21, "mean_absolute_difference_as_percent_of_the_mean_size": 9.1, "mean_absolute_difference_in_changes_between_members_as_percent_of_their_mean_size": null}, "B2GP-PLYP-D3(BJ) against ωB97M-V": {"on_each_member's_sign": {"agree": 3, "disagree": 0}, "on_each_pair's_order": {"agree": 0, "disagree": 0, "too_close_to_tell": 3}, "mean_difference": 0.287, "mean_absolute_difference_as_percent_of_the_mean_size": 12.4, "mean_absolute_difference_in_changes_between_members_as_percent_of_their_mean_size": null}, "CCSD(T) against ωB97M-V": {"on_each_member's_sign": {"agree": 3, "disagree": 0}, "on_each_pair's_order": {"agree": 1, "disagree": 0, "too_close_to_tell": 2}, "mean_difference": 0.16, "mean_absolute_difference_as_percent_of_the_mean_size": 6.9, "mean_absolute_difference_in_changes_between_members_as_percent_of_their_mean_size": null}}}, {"quantity": "the threshold at 0 K of dissociative ionisation, in eV", "methods_and_checks": ["A threshold is the least energy that an electron has to bring for the parts at rest, with no barrier or resonance calculated, and a negative one means that the step gives out energy. Single points in PySCF, in a triple-zeta basis with diffuse functions (quadruple zeta for CCSD(T)), on ωB97X-D3(BJ) structures, with a shared spin–orbit shift and, unless the value is vertical, zero-point energy. A member may never have been made. Each ion has the lowest form that any start reached. Other isomers weren't searched for, and may lie lower. The check that follows covers only the members that are marked as within it. On 16 measured thresholds of dissociative ionisation (of halomethanes, three hydrides and three carbonyls), ωB97M-V is off by a mean of 0.25 eV (2.1%), which passes the limit of 3% that was set beforehand, as do its trends."], "members": [{"member": "e⁻ + IrH3 → IrH2⁺ + H + 2 e⁻ (X = H)", "ωB97M-V": 11.84, "PBE0-D3(BJ)": 11.84, "r²SCAN-D4": 12.0, "B2GP-PLYP-D3(BJ)": 11.93, "CCSD(T)": 12.0}, {"member": "e⁻ + IrH2F → IrHF⁺ + H + 2 e⁻ (X = F)", "ωB97M-V": 12.48, "PBE0-D3(BJ)": 12.42, "r²SCAN-D4": 12.53, "B2GP-PLYP-D3(BJ)": 12.53, "CCSD(T)": 12.6}, {"member": "e⁻ + IrH2Cl → IrHCl⁺ + H + 2 e⁻ (X = Cl)", "ωB97M-V": 12.09, "PBE0-D3(BJ)": 11.99, "r²SCAN-D4": 12.1, "B2GP-PLYP-D3(BJ)": 12.13, "CCSD(T)": 12.19}], "agreement": {"margin": 0.05, "all methods": {"on_each_member's_sign": {"agree": 3, "disagree": 0}, "on_each_pair's_order": {"agree": 3, "disagree": 0}}, "PBE0-D3(BJ) against ωB97M-V": {"on_each_member's_sign": {"agree": 3, "disagree": 0}, "on_each_pair's_order": {"agree": 3, "disagree": 0}, "mean_difference": -0.0533, "mean_absolute_difference_as_percent_of_the_mean_size": 0.4, "mean_absolute_difference_in_changes_between_members_as_percent_of_their_mean_size": 15.6}, "r²SCAN-D4 against ωB97M-V": {"on_each_member's_sign": {"agree": 3, "disagree": 0}, "on_each_pair's_order": {"agree": 3, "disagree": 0}, "mean_difference": 0.0733, "mean_absolute_difference_as_percent_of_the_mean_size": 0.6, "mean_absolute_difference_in_changes_between_members_as_percent_of_their_mean_size": 23.4}, "B2GP-PLYP-D3(BJ) against ωB97M-V": {"on_each_member's_sign": {"agree": 3, "disagree": 0}, "on_each_pair's_order": {"agree": 3, "disagree": 0}, "mean_difference": 0.06, "mean_absolute_difference_as_percent_of_the_mean_size": 0.5, "mean_absolute_difference_in_changes_between_members_as_percent_of_their_mean_size": 7.8}, "CCSD(T) against ωB97M-V": {"on_each_member's_sign": {"agree": 3, "disagree": 0}, "on_each_pair's_order": {"agree": 3, "disagree": 0}, "mean_difference": 0.127, "mean_absolute_difference_as_percent_of_the_mean_size": 1.0, "mean_absolute_difference_in_changes_between_members_as_percent_of_their_mean_size": 9.4}}}, {"quantity": "the threshold at 0 K of dissociative attachment, with the electron on what remains, in eV", "methods_and_checks": ["A threshold is the least energy that an electron has to bring for the parts at rest, with no barrier or resonance calculated, and a negative one means that the step gives out energy. Single points in PySCF, in a triple-zeta basis with diffuse functions (quadruple zeta for CCSD(T)), on ωB97X-D3(BJ) structures, with a shared spin–orbit shift and, unless the value is vertical, zero-point energy. A member may never have been made. Each ion has the lowest form that any start reached. Other isomers weren't searched for, and may lie lower. Thresholds of attachment aren't checked against measurements."], "members": [{"member": "e⁻ + IrH3 → IrH2⁻ + H (X = H)", "note": "The methods disagree on the spin of IrH2⁻: the triplet is lower in ωB97M-V, by up to 0.03 eV. The relaxed IrH2⁻ is taken as the singlet in every method.", "ωB97M-V": 2.37, "PBE0-D3(BJ)": 2.25, "r²SCAN-D4": 2.29, "B2GP-PLYP-D3(BJ)": 2.11, "CCSD(T)": 2.15}, {"member": "e⁻ + IrH2F → IrHF⁻ + H (X = F)", "ωB97M-V": 0.52, "PBE0-D3(BJ)": 0.57, "r²SCAN-D4": 0.63, "B2GP-PLYP-D3(BJ)": 0.49, "CCSD(T)": 0.56}, {"member": "e⁻ + IrH2Cl → IrHCl⁻ + H (X = Cl)", "note": "The spin–orbit shift, which is only rough for a transition metal's ions, is 0.38 eV for this value.", "ωB97M-V": 0.31, "PBE0-D3(BJ)": 0.42, "r²SCAN-D4": 0.5, "B2GP-PLYP-D3(BJ)": 0.38, "CCSD(T)": 0.44}], "agreement": {"margin": 0.05, "all methods": {"on_each_member's_sign": {"agree": 3, "disagree": 0}, "on_each_pair's_order": {"agree": 3, "disagree": 0}}, "PBE0-D3(BJ) against ωB97M-V": {"on_each_member's_sign": {"agree": 3, "disagree": 0}, "on_each_pair's_order": {"agree": 3, "disagree": 0}, "mean_difference": 0.0133, "mean_absolute_difference_as_percent_of_the_mean_size": 8.8, "mean_absolute_difference_in_changes_between_members_as_percent_of_their_mean_size": 11.2}, "r²SCAN-D4 against ωB97M-V": {"on_each_member's_sign": {"agree": 3, "disagree": 0}, "on_each_pair's_order": {"agree": 3, "disagree": 0}, "mean_difference": 0.0733, "mean_absolute_difference_as_percent_of_the_mean_size": 11.9, "mean_absolute_difference_in_changes_between_members_as_percent_of_their_mean_size": 13.1}, "B2GP-PLYP-D3(BJ) against ωB97M-V": {"on_each_member's_sign": {"agree": 3, "disagree": 0}, "on_each_pair's_order": {"agree": 3, "disagree": 0}, "mean_difference": -0.0733, "mean_absolute_difference_as_percent_of_the_mean_size": 11.3, "mean_absolute_difference_in_changes_between_members_as_percent_of_their_mean_size": 16.0}, "CCSD(T) against ωB97M-V": {"on_each_member's_sign": {"agree": 3, "disagree": 0}, "on_each_pair's_order": {"agree": 3, "disagree": 0}, "mean_difference": -0.0167, "mean_absolute_difference_as_percent_of_the_mean_size": 12.2, "mean_absolute_difference_in_changes_between_members_as_percent_of_their_mean_size": 17.0}}}]}